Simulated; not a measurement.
{"formula": "Rb2PaF7", "space_group": "C2/c", "property": "Seebeck coefficient against doping and temperature", "of": {"carriers": "holes"}, "method": {"name": "Boltzmann equation at a constant relaxation time, on HSE06's bands with spin–orbit coupling, as our own script fitted them to its levels and r²SCAN's", "program": "The DFT code and BoltzTraP2 26.3.1", "known_error": "In our only tests with gaps over 1 eV in r²SCAN, on three oxides and TiCoSb, whose gaps reach 2.2 eV, it fell short of all 14 measured coefficients, typically by a third."}, "notes": ["BoltzTraP2 interpolated the bands from 40 k-points that symmetry leaves distinct, and misses further points near the edges by about 1 meV.", "Each mass is that of one parabolic band with as many holes and the same conductivity or Seebeck coefficient.", "The values without an axis are for grains of all orientations side by side. In so low a symmetry the axes are the conductivity's principal ones, which are found anew at each doping and temperature.", "While one sign of carrier conducts, the coefficient depends on how the relaxation time changes with energy, and not on its length. The second set of values has scattering in proportion to the density of states, which in doped crystals missed measurements by more, nearly always falling short, and sometimes had the wrong sign.", "Doping only moves the Fermi level in the static crystal's bands, which is crude at 10²¹ per cm³. Phonon drag and polarons are left out, and whether the crystal can be so doped or so heated isn't calculated.", "The remaining notes are on the crystal's structure and ground state.", "Few compounds of Pa have been made, so a missing competing phase is likelier than usual.", "Where empty 5f levels set the gap, that in r²SCAN can be far narrower than a hybrid functional's, and we haven't tested it against measurement.", "With spin–orbit coupling a gap in r²SCAN is usually too narrow, so it needn't be nearer the real one than the gap without."], "caution": "Some of these results are doubtful; see the notes after them.", "values": {"net_doping_per_cm3": [1e+18, 1e+19, 1e+20, 1e+21], "seebeck_coefficient_microvolt_per_K": {"300 K": [738, 540, 341, 143], "600 K": [786, 587, 389, 188], "900 K": [813, 615, 416, 216]}, "seebeck_coefficient_with_scattering_by_density_of_states_microvolt_per_K": {"300 K": [698, 500, 302, 109], "600 K": [764, 566, 368, 169], "900 K": [798, 599, 401, 202]}, "seebeck_coefficient_by_axis_microvolt_per_K": {"best conducting": {"300 K": [749, 551, 354, 162], "600 K": [801, 603, 404, 204], "900 K": [828, 630, 431, 232]}, "second": {"300 K": [739, 541, 341, 132], "600 K": [775, 576, 378, 176], "900 K": [800, 601, 403, 202]}, "third": {"300 K": [720, 521, 323, 123], "600 K": [769, 570, 372, 170], "900 K": [795, 596, 398, 197]}}, "conductivity_over_relaxation_time_1e18_per_ohm_m_s": {"300 K": [0.0017, 0.017, 0.17, 1.4], "600 K": [0.0009, 0.009, 0.089, 0.79], "900 K": [0.00061, 0.006, 0.06, 0.55]}, "conductivity_over_relaxation_time_by_axis_1e18_per_ohm_m_s": {"best conducting": {"300 K": [0.0021, 0.021, 0.21, 1.9], "600 K": [0.0013, 0.013, 0.13, 1.2], "900 K": [0.00092, 0.0092, 0.091, 0.85]}, "second": {"300 K": [0.0016, 0.016, 0.16, 1.2], "600 K": [0.00079, 0.0078, 0.077, 0.67], "900 K": [0.0005, 0.005, 0.05, 0.44]}, "third": {"300 K": [0.0014, 0.014, 0.14, 1.1], "600 K": [0.00064, 0.0064, 0.063, 0.54], "900 K": [0.0004, 0.004, 0.039, 0.35]}}, "fermi_level_below_the_valence_band_top_eV": {"300 K": [-0.18, -0.12, -0.06, 0.01], "600 K": [-0.4, -0.29, -0.17, -0.04], "900 K": [-0.64, -0.47, -0.29, -0.1]}, "conductivity_mass_in_electron_masses": {"300 K": [16, 17, 17, 20], "600 K": [31, 31, 32, 36], "900 K": [47, 47, 47, 51]}, "seebeck_mass_in_electron_masses": {"300 K": [6.7, 6.6, 6.6, 5.7], "600 K": [4.8, 4.8, 4.8, 4.3], "900 K": [4.0, 4.0, 3.9, 3.7]}, "highest_power_factor_over_relaxation_time_1e10_W_per_m_K2_s": {"300 K": 3.2, "600 K": 2.8, "900 K": 2.6}, "doping_at_that_power_factor_per_cm3": {"300 K": 5e+20, "600 K": 9e+20, "900 K": 1e+21}, "seebeck_coefficient_at_that_power_factor_microvolt_per_K": {"300 K": 196, "600 K": 202, "900 K": 216}, "gap_of_these_bands_eV": 6.01}, "structure": {"cell": {"a": 14.114, "b": 6.972, "c": 8.208, "beta": 124.75}, "sites": [["Rb", "8f", 0.1723, 0.0093, 0.112], ["Pa", "4e", 0, 0.4733, 0.25], ["F", "4e", 0, 0.1563, 0.25], ["F", "8f", 0.073, 0.3712, 0.0798], ["F", "8f", 0.1102, 0.2864, 0.7911], ["F", "8f", 0.1713, 0.3821, 0.4872]], "relaxed_in": "r²SCAN", "starting_structure": "a measured one from the Crystallography Open Database"}, "ground_state": {"method": "r²SCAN", "program": "dft", "energy_above_hull_meV_per_atom": 0, "magnetic_order": "none"}, "notes_on_the_results": {"notes": ["The holes are so heavy that they may hop rather than move in bands, which the calculation assumes.", "The bands are r²SCAN's, corrected by a fit to HSE06's own levels at 37 k-points. Near the edges the fit misses a point that is left out of it by about 1 meV, on average.", "The bands have a gap of 6.01 eV, against a gap of 4.33 eV in r²SCAN with spin–orbit coupling. HSE06 places f bands only roughly, so these results would be unreliable if the narrow f bands of Pa lay near a band edge, which this calculation doesn't tell.", "Within 0.3 eV of their top, the valence bands have maxima at the zone-boundary point k = (1, 0, 0) (one valley), at the zone-boundary point k = (0, 0, 0.5) (one valley, 0.09 eV lower) and at the zone-boundary point k = (0.5, 0.5, 0) (one valley, 0.28 eV lower). Here k is in the reciprocal axes of the conventional cell. Valleys with a barrier of under 15 meV between them count as one.", "The highest power factor is sought among the dopings of 10¹⁷ to 10²¹ per cm³ that give the coefficient the carriers' own sign, and leave the Fermi level within 0.5 eV of the gap. At 900 K it is still rising at one of those limits."]}, "run_times": {"this_property": ["r²SCAN+SOC single point with band energies, 3 runs (20 atoms, 30 k-points): from 23 s to 43 s (both of those: bands at 40 k-points) on 16 vCPUs, summing to 91 s.", "Gaussian-process model of a hybrid's correction to the bands, 3 runs: 1 to 2 s each on 4 vCPUs (AMD EPYC), summing to 5 s.", "HSE06+SOC single point with band energies, 3 runs (20 atoms, 16 k-points, light settings): from 14 min (bands at 9 k-points) to 17 min (bands at 12 k-points) on 32 vCPUs (Intel Xeon), summing to 45 min.", "BoltzTraP2, band interpolation and Boltzmann transport (20 atoms, 30 bands, 40 irreducible k-points): 8 s on 4 vCPUs (AMD EPYC).", "BoltzTraP2, band interpolation and search for valleys (20 atoms, 30 bands, 40 irreducible k-points): 2 s on 4 vCPUs (AMD EPYC).", "Together these used 24 vCPU-hours."]}}